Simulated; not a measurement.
{"material": "amorphous Si₇₅Mg₂₅ oxide", "family": "silicate glasses and oxynitrides", "design": {"base": "Si", "second": "Mg", "second_percent": 25, "third": null, "third_percent": 0, "fourth": null, "fourth_percent": 0, "nitrogen": 0}, "nominal_atomic_percent": {"Mg": 9.09, "O": 63.64, "Si": 27.27}, "method": "One cell of this glass, which learned potentials quenched from the melt and DFT then relaxed. One cell's values scatter about the glass's. Springs kept the hot anions from pairing. So fast a quench leaves more disorder than a real glass has, and the composition may really crystallise or unmix. VASP then calculated the cells in r²SCAN+rVV10 at one k-point, without spin. A cell counts as relaxed if no force is over 0.15 eV/Å. A learned potential proposes how the ions follow a strain or a field, and directions in which it slides are pinned. That can leave one cell's modulus a fifth too high. The moduli are Voigt's averages, an upper bound. Neighbours are counted within 1.32 times the cation's usual distance to its three nearest anions, and their means are over the cations. The mean bond length averages each kind of bond's median. The formation energy is from the elements' crystals and molecules, whose runs had their own cutoff and k-meshes, with no correction. The electrons' responses are plain r²SCAN's. The spectrum is of independent electrons on a finer mesh, with the empty bands raised by HSE06's shift. Tauc's line is fitted where α is 30,000 to 200,000 per cm, and no gap is given where it ends well below the cells' lowest transitions. The index is at 633 nm, from ε∞ in a finite field, with that spectrum's dispersion.", "check_against_measurements": {"summary": "Against measurements on dense films and bulk glasses of oxides and oxynitrides, this method's mean error, and its root-mean-square error in a change, were: density 1% low and 5% (45 cases); Young's modulus 18% low and 21% (29 cases); index 1% high and 3% (34 cases); dielectric constant κ 3% low and 37% (76 cases); Tauc gap 13% low and 23% (31 cases, and 1 with no value). Over amorphous materials of all sorts, they were 1% high and 2% for 50 bond lengths, and 1% high and 13% for 53 coordination numbers. No formation energy or thermal conductivity was compared.", "properties": {"density": {"bar": "met", "least_change_taken_as_resolved": "12%"}, "Young's modulus": {"bar": "missed, with an error in a change of 21% (23% among films), against a bar of 11% and 64% for predicting no change", "least_change_taken_as_resolved": "26%"}, "refractive index": {"bar": "missed, with an error in a change of 4.1% among films, against a bar of 3.5% and 19% for predicting no change", "least_change_taken_as_resolved": "7%"}, "dielectric constant κ": {"bar": "missed, with an error in a change of 37% (45% among films), against a bar of 15% and 90% for predicting no change", "least_change_taken_as_resolved": "57%"}, "Tauc gap": {"bar": "missed, with an error in a change of 23%, against a bar of 9% and 39% for predicting no change", "least_change_taken_as_resolved": "26%"}, "mean bond length": {"bar": "missed, with an error in a change of 2.7% among films, against a bar of 2% and 22% for predicting no change", "least_change_taken_as_resolved": "4%"}, "mean coordination number": {"bar": "missed, with an error in a change of 13% (15% among films), against a bar of 10% and 69% for predicting no change", "least_change_taken_as_resolved": "17%"}}}, "atoms_in_the_cell": {"Mg": 9, "O": 63, "Si": 27}, "density_g_per_cm3": 2.427, "youngs_modulus_gpa": 67.508, "mean_coordination": 4.167, "mean_bond_length_angstrom": 1.736, "formation_energy_ev_per_atom": -2.952, "static_dielectric_constant": 5.262, "refractive_index": 1.513, "tauc_gap_ev": 6.43, "bulk_modulus_gpa": 38.214, "shear_modulus_gpa": 27.998, "electronic_dielectric_constant": 2.264, "hse06_gap_between_levels_at_gamma_ev": 5.912, "failures": [], "structure_from_the_learned_potential": {"cubic_cell_side_angstrom": 11.095, "positions_angstrom": {"Mg": [[3.08, 8.532, 3.887], [5.73, 9.36, 4.717], [5.258, 10.596, 7.896], [5.227, 5.014, 8.692], [4.206, 0.634, 10.588], [8.43, 5.467, 9.438], [8.492, 8.268, 10.324], [10.081, 1.303, 5.896], [8.32, 10.215, 2.475]], "O": [[5.407, 10.896, 5.885], [8.308, 9.868, 9.316], [5.872, 8.659, 8.271], [0.894, 1.911, 4.148], [2.622, 3.026, 7.735], [2.125, 3.327, 10.302], [6.383, 5.435, 10.201], [6.447, 7.949, 10.914], [0.914, 6.033, 4.663], [0.886, 4.774, 8.343], [4.489, 1.142, 3.714], [9.459, 4.925, 7.767], [4.026, 7.665, 9.931], [6.869, 3.122, 1.356], [2.299, 0.865, 6.177], [3.808, 0.755, 8.41], [2.81, 7.534, 7.603], [3.279, 5.692, 5.806], [5.024, 10.141, 10.018], [4.785, 6.547, 1.145], [10.048, 6.771, 2.947], [7.831, 3.095, 9.229], [4.513, 9.636, 3.125], [10.427, 9.4, 3.059], [7.681, 9.787, 4.26], [7.22, 5.765, 1.523], [5.268, 4.641, 2.852], [8.754, 1.743, 0.106], [3.631, 0.43, 1.28], [9.42, 1.057, 8.673], [10.342, 3.314, 9.567], [1.386, 7.163, 9.84], [7.829, 7.162, 8.712], [7.332, 5.934, 6.637], [1.341, 8.542, 4.603], [8.624, 10.715, 6.689], [0.302, 7.813, 1.005], [6.847, 0.82, 8.249], [4.473, 2.201, 6.163], [9.821, 6.601, 10.385], [2.312, 4.004, 3.897], [10.824, 2.748, 6.92], [8.184, 3.512, 6.03], [6.616, 1.963, 4.726], [7.185, 0.421, 1.73], [7.781, 4.064, 3.567], [4.316, 8.106, 5.406], [0.749, 5.248, 0.417], [5.224, 6.526, 7.389], [6.11, 1.595, 10.6], [3.162, 4.574, 1.234], [9.838, 8.742, 5.511], [7.221, 8.422, 6.26], [2.361, 10.869, 3.612], [3.254, 5.362, 9.065], [10.782, 4.202, 3.389], [5.306, 3.149, 8.572], [1.196, 2.952, 1.7], [0.197, 10.856, 5.161], [3.201, 6.359, 3.259], [8.869, 8.657, 1.246], [9.159, 1.768, 4.301], [9.532, 5.672, 5.236]], "Si": [[8.59, 5.031, 6.353], [10.56, 5.683, 4.025], [0.989, 3.246, 3.282], [2.238, 4.066, 8.857], [6.813, 7.345, 7.477], [1.585, 0.589, 4.763], [3.832, 11.086, 2.775], [8.297, 11.03, 8.293], [6.214, 6.397, 0.38], [0.242, 6.679, 10.915], [2.409, 5.506, 4.473], [5.263, 1.24, 5.131], [9.16, 2.249, 9.738], [4.092, 5.499, 2.146], [6.436, 2.217, 9.092], [6.808, 4.386, 2.34], [11.075, 9.294, 4.597], [3.925, 7.026, 6.508], [8.366, 9.409, 5.663], [1.773, 4.022, 0.635], [10.69, 3.846, 8.019], [5.349, 8.627, 9.833], [10.167, 8.119, 2.029], [7.98, 2.771, 4.579], [3.329, 1.685, 7.185], [7.227, 1.651, 0.779], [2.805, 6.999, 9.128]]}}, "structure_relaxed_by_dft": {"cubic_cell_side_angstrom": 11.075, "positions_angstrom": {"Mg": [[3.069, 8.53, 3.873], [5.719, 9.328, 4.698], [5.234, 10.567, 7.877], [5.228, 5.017, 8.689], [4.182, 0.643, 10.543], [8.418, 5.465, 9.445], [8.496, 8.259, 10.288], [10.08, 1.296, 5.909], [8.289, 10.185, 2.445]], "O": [[5.393, 10.867, 5.87], [8.264, 9.848, 9.275], [5.85, 8.639, 8.251], [0.903, 1.896, 4.134], [2.619, 3.039, 7.695], [2.146, 3.317, 10.274], [6.379, 5.429, 10.202], [6.451, 7.947, 10.902], [0.897, 6.015, 4.658], [0.885, 4.78, 8.341], [4.467, 1.141, 3.701], [9.43, 4.914, 7.768], [4.034, 7.645, 9.933], [6.839, 3.125, 1.352], [2.311, 0.855, 6.159], [3.805, 0.766, 8.394], [2.815, 7.544, 7.599], [3.264, 5.682, 5.806], [5.018, 10.133, 9.992], [4.794, 6.566, 1.176], [10.006, 6.755, 2.947], [7.814, 3.094, 9.206], [4.517, 9.613, 3.103], [10.406, 9.382, 3.061], [7.661, 9.761, 4.231], [7.223, 5.765, 1.542], [5.265, 4.645, 2.872], [8.719, 1.736, 0.107], [3.613, 0.435, 1.261], [9.4, 1.056, 8.648], [10.33, 3.305, 9.565], [1.39, 7.159, 9.836], [7.808, 7.143, 8.7], [7.307, 5.921, 6.617], [1.336, 8.508, 4.603], [8.598, 10.702, 6.658], [0.316, 7.795, 1.025], [6.824, 0.828, 8.219], [4.479, 2.206, 6.14], [9.806, 6.595, 10.377], [2.312, 3.995, 3.889], [10.818, 2.756, 6.907], [8.15, 3.482, 6.041], [6.616, 1.933, 4.69], [7.136, 0.414, 1.726], [7.781, 4.043, 3.57], [4.304, 8.093, 5.387], [0.752, 5.232, 0.421], [5.21, 6.512, 7.375], [6.086, 1.596, 10.572], [3.171, 4.588, 1.222], [9.809, 8.718, 5.506], [7.192, 8.409, 6.241], [2.362, 10.822, 3.598], [3.258, 5.362, 9.043], [10.763, 4.187, 3.361], [5.276, 3.154, 8.555], [1.222, 2.931, 1.687], [0.203, 10.826, 5.16], [3.188, 6.356, 3.264], [8.85, 8.643, 1.236], [9.169, 1.753, 4.307], [9.501, 5.632, 5.226]], "Si": [[8.563, 5.006, 6.354], [10.526, 5.659, 4.013], [0.994, 3.23, 3.268], [2.244, 4.065, 8.831], [6.794, 7.329, 7.46], [1.59, 0.574, 4.748], [3.829, 11.061, 2.753], [8.27, 11.018, 8.259], [6.214, 6.399, 0.401], [0.249, 6.667, 10.907], [2.393, 5.495, 4.472], [5.259, 1.232, 5.11], [9.141, 2.244, 9.722], [4.091, 5.503, 2.157], [6.413, 2.222, 9.067], [6.803, 4.381, 2.351], [11.052, 9.268, 4.599], [3.913, 7.019, 6.497], [8.339, 9.39, 5.642], [1.787, 4.012, 0.629], [10.671, 3.847, 8.016], [5.35, 8.616, 9.823], [10.144, 8.101, 2.03], [7.978, 2.748, 4.579], [3.33, 1.694, 7.16], [7.19, 1.651, 0.778], [2.807, 6.995, 9.12]]}}, "run_times": ["melt and quench on the learned potential PET-MAD-S 1.6 (with VASP's single points, to correct its pressure), 6 runs (99 atoms): 4,742 to 6,490 s each on 4 vCPUs (AMD EPYC, Intel Xeon).", "r²SCAN+rVV10 relaxation in VASP, 6 runs (99 atoms): 214 to 623 s each on 16 vCPUs (AMD EPYC, Intel Xeon).", "r²SCAN response to a field in VASP, 4 runs (99 atoms): 677 to 1,284 s each on 16 vCPUs (AMD EPYC, Intel Xeon).", "r²SCAN response to a field in VASP (again, by damped steps, as the Born charges had missed their sum rule), 3 runs (99 atoms): 911 to 2,618 s each on 16 vCPUs (AMD EPYC, Intel Xeon).", "r²SCAN+rVV10 force constants in VASP, 4 runs (99 atoms): 373 to 854 s each on 16 vCPUs (AMD EPYC, Intel Xeon).", "r²SCAN+rVV10 elastic constants in VASP, 6 runs (99 atoms): 732 to 1,720 s each on 16 vCPUs (AMD EPYC, Intel Xeon).", "HSE06 levels in VASP, 4 runs (99 atoms): 128 to 178 s each on 16 vCPUs (AMD EPYC).", "r²SCAN optical spectrum in VASP, 4 runs (99 atoms): 324 to 701 s each on 16 vCPUs (AMD EPYC, Intel Xeon)."]}